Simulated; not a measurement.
{"formula": "NpBi", "space_group": "Fm-3m", "property": "phonon-limited electrical resistivity", "method": {"name": "An attempt at harmonic phonons and their coupling to each spin's electrons by linear response in PBEsol, without spin–orbit coupling, and then at the Boltzmann equation with the spins held as they came out, whose result our own script scales to the converged plasma energies", "program": "dft", "known_error": "It leaves out magnons and disorder of the spins, and in our tests it gave 0.24 to 0.79 times the measured resistivities of seven magnets that are ordered at 300 K, and Fe's current a polarisation of 21%, against 77% measured in a film (arXiv:2412.20531), but no crystal in those tests has f electrons among its bands. Those runs had passed the checks that this one failed."}, "notes": ["Magnons and disorder of the spins are left out. They add to the resistivity and mix the two spins' currents, the more so the nearer the ordering temperature is, which isn't calculated here. PBEsol treats the f electrons of Np as ordinary band electrons, which is wrong where they are nearly localised. Spin–orbit coupling, which mixes the spins, is left out too, and may matter with Np and Bi.", "The second relaxation and the linear response have no dispersion forces.", "These numbers are for spins that are held in order, which can itself make directions differ. If the real crystal orders only below 300 K, or not at all, then at 300 K its current isn't polarised, and any disordered moments may scatter more than the phonons do.", "It's in PBEsol since we don't run r²SCAN's linear response on magnets.", "The remaining notes are on the crystal's structure and ground state.", "A partly filled 5f shell has several states in r²SCAN, and a calculation can end in one that is up to 0.1 eV per atom above the lowest, with another gap and another ranking of the magnetic orders. In our tests, r²SCAN's volumes for metals with moments on uranium, plutonium or americium ran from 6% too small to 15% too large.", "The ground state's moments on neptunium are the spins alone, without the orbital moments that spin–orbit coupling brings. The real moments on neptunium, and their order, may be quite different, and in many such metals they vanish.", "DFT can miss strong correlation in the 5f bands of neptunium, so the real states at the Fermi level may be quite different.", "r²SCAN+rVV10 can give a metal moments that are too large, or that the real one lacks, and can choose the wrong order."], "caution": "Some of these results are doubtful; see the notes after them.", "values": {"resistivity_300K_microohm_cm": null}, "structure": {"cell": {"a": 6.447}, "sites": [["Np", "4a", 0, 0, 0], ["Bi", "4b", 0.5, 0.5, 0.5]], "relaxed_in": "r²SCAN+rVV10", "starting_structure": "a calculated one from the Materials Project"}, "measured": ["The measured Néel temperature is 192.5 K (Burlet et al., Physica B: Condensed Matter, 1992)."], "ground_state": {"method": "r²SCAN+rVV10", "program": "dft", "energy_above_hull_meV_per_atom": 0, "magnetic_order": "ferromagnetic", "kind_of_order_is_decided_in_this_method": false}, "notes_on_the_results": {"notes": ["No value is given. It is a semimetal or a poor metal, with a plasma energy of 1.44 eV and 5.77 states per eV per atom in PBEsol for both spins together, whose few or slow carriers depend too much on the functional and the mesh.", "The run's numbers follow all the same. They may be far off.", "The DFT code relaxed the crystal again in PBEsol, starting from the ground state's magnetic order, where its volume is 8.2% smaller. The moments within its atoms' spheres are 4% below the ground state's, and its net moment is 3.98 μB per formula unit, against the ground state's 3.99. Linear response gave its harmonic phonons and their coupling to each spin's electrons, on a mesh that stands for a supercell 13 Å wide.", "With the spins held as they came out, the Boltzmann equation gives a perfect crystal 67.2 μΩ cm from phonons at 300 K, as the inverse of its mean conductivity. It is 68.0 in the plane of a and b, and 65.6 along c. The mean free path, weighted by the current, is 27.8 nm.", "Carriers, in PBEsol: those of the majority spin have a plasma energy of 1.16 eV and 5.74 states per eV per atom, with λ = 0.31 and λ_tr = 0.34. Those of the minority have a plasma energy of 0.87 eV and 0.035 states per eV per atom, with λ = 0.050 and λ_tr = 0.059. λ_tr counts each collision by how much it turns the current.", "By Ziman's formula, each spin's conductivity goes as its plasma energy squared over λ_tr. If only phonons scatter, and no collision flips a spin, the current's spin polarisation is then −52%.", "One spin has only small pockets, whose carriers have few states of that spin to scatter to. By Ziman's formula they carry 76% of the current and give nearly all of the mean free path, and the other spin's own path is 0.635 nm. Such pockets depend much on the functional, and collisions that flip a spin would shorten their carriers' paths most. The resistivity rests on them too, and may be far too low. So the mean free path and the polarisation aren't among the values.", "By Drude's formula, the resistivity is scaled from the plasma energies on the Fermi surface's mesh to the converged ones. On half as many points along each axis of that mesh, it differs by up to 5%. For a spin that carries much of the current, the density of states on the mesh for the Fermi surface is 11% above the converged one, so λ is probably about as much too high. The phonons' own mesh wasn't refined. The phonons were calculated directly at none of the wavevectors that would double the magnetic cell, so an instability there could be missed.", "The remaining notes are on the crystal's structure and ground state.", "The magnetic order is undecided, since an order that lay near or below parallel spins in rougher runs has no final run on this structure.", "A distortion to a lower symmetry strains the crystal by up to 0.2%, which is averaged out in the structure that is given."]}, "run_times": {"this_property": ["PBEsol single point, 2 runs (8 atoms, spin-polarised): 42 s (392 k-points) and 98 s (32 k-points) on 4 vCPUs.", "PBEsol relaxation, with its SCF unconverged, 2 runs (8 atoms, 147 k-points, spin-polarised): 36 to 50 s each on 16 vCPUs.", "PBEsol relaxation (8 atoms, 147 k-points, spin-polarised, 6 steps): 2.9 min on 16 vCPUs (Intel Xeon).", "PBEsol DFPT electron–phonon coupling with its ground state and Boltzmann resistivity (8 atoms, 243 k-points, 9-point q-mesh, 4,608-point fine k- and q-mesh, spin-polarised): 27 min on 60 vCPUs (AMD EPYC).", "Together these used 29 vCPU-hours."]}}